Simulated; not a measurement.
{"material": "Fm-3m Co₂FeAl(110) on Pnma Pd₃B(001)", "family": "joints between two conductors", "design": {"substrate": "Pd3B", "film": "Co2FeAl", "fit": 1}, "method": "One abrupt interface between two stoichiometric slabs in vacuum, at 0 K, with the film strained to the substrate. Each crystal was relaxed beforehand in r²SCAN+rVV10 in VASP. The learned potential PET-MAD ranked its faces and endings, and with D3 chose the arrangement, and but for a ferromagnet set the film's thinning and inner displacements and each slab's far face, which DFT holds as they are. r²SCAN+rVV10 in our DFT code (PAW, 480 eV, dipole correction) relaxed up to 6 Å on each side of the interface, and the same atoms of each slab alone, for up to three pairs of endings. The values are those of the pair with the highest work of separation less what its two cuts cost in the potential.", "check_against_measurements": {"summary": "The works were compared with published values for 30 pairs. The 6 pairs of solid elements, whose values rest on estimated surface energies, were 0.27 J/m² off (root mean square), but the 24 of a metal on a carbide, nitride or boride, mostly measured as liquid drops and then raised by 28% (the median by which the solid metals' calculated surface energies exceed their liquids' measured surface tensions), were 1.3 J/m² too high on average, and their differences hardly beat predicting none (1.15 against 1.26 J/m²). The work functions of 41 faces, nearly all of elements, were 0.31 eV off, and 0.11 eV too low on average. Works between other compounds, and the distance, are unchecked. About a fifth of the library was added after this comparison: most of its magnets, ordered alloys and semimetals, every crystal of over 24 atoms, and those with Pr, Nd or a noble gas.", "properties": {"work of separation": {"bar": "missed, with an error in a change of 1.18 J/m², against a bar of 0.45 and 1.44 for predicting no change", "least_change_taken_as_resolved": "1.45 J/m²"}, "contact potential": {"bar": "missed, with an error in a change of 0.41 eV, against a bar of 0.30 and 0.82 for predicting no change", "least_change_taken_as_resolved": "0.45 eV"}}}, "warnings": ["Nothing tests whether the two crystals would react, or whether this interface could be grown. Other faces, endings or oxygen contents can give very different values."], "substrate": {"formula": "Pd3B", "space_group": "Pnma", "lattice_lengths_A": [5.474, 7.608, 4.852], "face": "(001)", "cells_in_the_ending": 1, "outer_planes_before_relaxing": "B, Pd₃ at 0.5 Å, Pd₃ at 1.3 Å, B at 1.8 Å", "bare_work_function_eV": 5.0}, "film": {"formula": "Co2FeAl", "space_group": "Fm-3m", "lattice_lengths_A": [5.644, 5.644, 5.644], "face": "(110)", "cells_in_the_ending": 1, "outer_planes_before_relaxing": "Co₂FeAl, Co₂FeAl at 2.0 Å", "bare_work_function_eV": 4.88}, "fit": "2 cells of Co₂FeAl(110) on 1 of Pd₃B(001), with [001] along [100], in 41.6 Å² and 88 atoms; the film is strained by −3.0% and −4.7% in the plane and +4.2% along its normal", "values": {"work_of_separation_J_per_m2": 3.98, "shortest_distance_across_A": 1.99, "contact_potential_eV": -0.11}, "standard_errors": {}, "definitions": {"work_of_separation_J_per_m2": "The energy to part the interface into two relaxed slabs, with the film still strained.", "shortest_distance_across_A": "The shortest distance between an atom of the substrate and one of the film.", "contact_potential_eV": "The film's work function less the substrate's, on the bare faces that join."}, "search": ["the learned potential PET-MAD, with D3's dispersion, relaxed 32 placings, and has a work of separation of 3.96 J/m² for this one", "Pd₃B ends, before relaxing and in one cell of its face, in B, Pd₃ at 0.5 Å, Pd₃ at 1.3 Å, B at 1.8 Å", "Co₂FeAl ends, before relaxing and in one cell of its face, in Co₂FeAl, Co₂FeAl at 2.0 Å", "the potential has no spin, and was given Ni in place of Co and Cr in place of Fe", "in the search, ferromagnetic Co₂FeAl kept its bulk's structure throughout"], "other_endings": [], "bonding": "shortest distance across 1.99 Å (Co–B, the film's atom first); contacts within 1.17 times their covalent radii and 0.7 Å of both atoms' shortest: Co–B 4.8 per nm² at 1.99–2.05 Å, Fe–B 4.8 per nm² at 2.37 Å, Al–Pd 14.4 per nm² at 2.50–2.77 Å, Co–Pd 14.4 per nm² at 2.51–2.76 Å, Fe–Pd 14.4 per nm² at 2.64–3.05 Å", "structure": {"cell_A": [[5.474, 0.0, 0.0], [0.0, 7.608, 0.0], [0.0, 0.0, 35.84]], "symbols": "B Pd Pd Pd Pd Pd Pd B B Pd Pd Pd Pd Pd Pd B B Pd Pd Pd Pd Pd Pd B B Pd Pd Pd Pd Pd Pd B B Pd Pd Pd Pd Pd Pd B Co Co Fe Al Co Co Fe Al Co Co Fe Al Co Co Fe Al Co Co Fe Al Co Co Fe Al Co Co Fe Al Co Co Fe Al Co Co Fe Al Co Co Fe Al Co Co Fe Al Co Co Fe Al", "substrate_atoms": 40, "positions_from_the_learned_potential_A": [[0.41, 5.71, 6.63], [2.97, 1.9, 6.55], [4.43, 7.11, 6.56], [4.43, 4.3, 6.56], [1.75, 7.1, 7.18], [1.75, 4.31, 7.19], [0.22, 1.9, 7.35], [3.28, 5.71, 7.76], [2.07, 1.9, 8.37], [5.23, 5.7, 8.87], [3.69, 0.55, 8.97], [3.69, 3.25, 8.97], [0.97, 0.54, 9.68], [0.97, 3.27, 9.68], [2.51, 5.7, 9.75], [4.87, 1.9, 10.21], [0.6, 5.71, 10.85], [2.94, 1.9, 11.29], [4.49, 7.07, 11.37], [4.49, 4.35, 11.37], [1.77, 7.08, 12.06], [1.77, 4.34, 12.06], [0.18, 1.9, 12.16], [3.34, 5.71, 12.55], [2.13, 1.89, 13.24], [5.25, 5.7, 13.71], [3.67, 0.54, 13.92], [3.67, 3.25, 13.91], [0.93, 0.53, 14.42], [0.93, 3.27, 14.42], [2.56, 5.7, 14.5], [4.82, 1.9, 15.06], [0.63, 5.7, 15.59], [3.29, 1.9, 16.57], [4.66, 7.07, 16.44], [4.65, 4.34, 16.43], [1.9, 7.12, 16.72], [1.89, 4.28, 16.72], [0.53, 1.9, 16.8], [3.34, 5.7, 17.42], [1.95, 7.59, 29.29], [4.69, 7.59, 29.29], [0.58, 1.88, 29.29], [3.32, 1.88, 29.29], [4.69, 1.88, 27.21], [1.95, 1.88, 27.21], [3.32, 7.59, 27.21], [0.58, 7.59, 27.21], [1.95, 7.59, 25.13], [4.69, 7.59, 25.13], [0.58, 1.88, 25.13], [3.32, 1.88, 25.13], [4.69, 1.88, 23.05], [1.95, 1.88, 23.05], [3.32, 7.59, 23.05], [0.58, 7.59, 23.05], [1.95, 7.59, 20.97], [4.69, 7.59, 20.97], [0.58, 1.88, 20.97], [3.32, 1.88, 20.97], [4.69, 1.88, 18.89], [1.95, 1.88, 18.89], [3.32, 7.59, 18.89], [0.58, 7.59, 18.89], [1.95, 3.79, 29.29], [4.69, 3.79, 29.29], [0.58, 5.69, 29.29], [3.32, 5.69, 29.29], [4.69, 5.69, 27.21], [1.95, 5.69, 27.21], [3.32, 3.79, 27.21], [0.58, 3.79, 27.21], [1.95, 3.79, 25.13], [4.69, 3.79, 25.13], [0.58, 5.69, 25.13], [3.32, 5.69, 25.13], [4.69, 5.69, 23.05], [1.95, 5.69, 23.05], [3.32, 3.79, 23.05], [0.58, 3.79, 23.05], [1.95, 3.79, 20.97], [4.69, 3.79, 20.97], [0.58, 5.69, 20.97], [3.32, 5.69, 20.97], [4.69, 5.69, 18.89], [1.95, 5.69, 18.89], [3.32, 3.79, 18.89], [0.58, 3.79, 18.89]], "relaxed_positions_A": [[0.41, 5.71, 6.63], [2.97, 1.9, 6.55], [4.43, 7.11, 6.56], [4.43, 4.3, 6.56], [1.75, 7.1, 7.18], [1.75, 4.31, 7.19], [0.22, 1.9, 7.35], [3.28, 5.71, 7.76], [2.07, 1.9, 8.37], [5.23, 5.7, 8.87], [3.69, 0.55, 8.97], [3.69, 3.25, 8.97], [0.97, 0.54, 9.68], [0.97, 3.27, 9.68], [2.51, 5.7, 9.75], [4.87, 1.9, 10.21], [0.6, 5.71, 10.85], [2.94, 1.9, 11.29], [4.49, 7.07, 11.37], [4.49, 4.35, 11.37], [1.76, 7.07, 12.07], [1.76, 4.34, 12.07], [0.19, 1.9, 12.16], [3.34, 5.71, 12.56], [2.13, 1.9, 13.25], [5.26, 5.7, 13.7], [3.69, 0.54, 13.9], [3.69, 3.25, 13.9], [0.95, 0.53, 14.44], [0.95, 3.27, 14.44], [2.57, 5.7, 14.51], [4.85, 1.9, 15.07], [0.64, 5.71, 15.59], [3.27, 1.9, 16.53], [4.66, 7.05, 16.47], [4.65, 4.35, 16.46], [1.91, 7.1, 16.75], [1.9, 4.31, 16.75], [0.52, 1.9, 16.84], [3.34, 5.7, 17.51], [1.96, 7.6, 29.16], [4.69, 7.6, 29.16], [0.59, 1.89, 29.16], [3.33, 1.89, 29.16], [4.69, 1.89, 27.08], [1.96, 1.89, 27.08], [3.33, 7.6, 27.08], [0.59, 7.6, 27.08], [1.96, 7.6, 25.0], [4.69, 7.6, 25.0], [0.59, 1.89, 25.0], [3.33, 1.89, 25.0], [4.69, 1.89, 22.97], [1.96, 1.89, 22.97], [3.33, 7.6, 22.97], [0.59, 7.6, 22.97], [1.95, 7.6, 20.91], [4.7, 7.6, 20.92], [0.59, 1.89, 20.91], [3.32, 1.89, 20.98], [4.62, 1.89, 18.94], [2.01, 1.89, 18.93], [3.34, 7.6, 18.91], [0.56, 7.62, 18.8], [1.96, 3.79, 29.16], [4.69, 3.79, 29.16], [0.59, 5.69, 29.16], [3.33, 5.69, 29.16], [4.69, 5.69, 27.08], [1.96, 5.69, 27.08], [3.33, 3.79, 27.08], [0.59, 3.79, 27.08], [1.96, 3.79, 25.0], [4.69, 3.79, 25.0], [0.59, 5.69, 25.0], [3.33, 5.69, 25.0], [4.69, 5.69, 22.98], [1.96, 5.69, 22.98], [3.33, 3.79, 22.97], [0.59, 3.79, 22.97], [1.95, 3.79, 20.91], [4.7, 3.79, 20.91], [0.59, 5.69, 20.97], [3.33, 5.69, 20.98], [4.7, 5.69, 18.96], [1.95, 5.7, 19.01], [3.34, 3.79, 18.91], [0.56, 3.77, 18.79]], "largest_force_eV_per_A": 0.067}, "run_times": ["structure search with the learned potential PET-MAD and D3 (88 atoms): 138 s on 16 vCPUs (AMD EPYC).", "r²SCAN+rVV10 relaxation of a slab in our DFT code, 3 runs (40 to 88 atoms): 48 to 605 s each on 16 vCPUs (AMD EPYC, Intel Xeon).", "r²SCAN+rVV10 single point of a slab in our DFT code, 3 runs (40 to 88 atoms): 32 to 463 s each on 16 vCPUs (AMD EPYC, Intel Xeon)."]}